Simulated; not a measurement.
{"formula": "LaV3O9", "space_group": "P2_1/m", "property": "refractive index and optical absorption", "method": {"name": "r²SCAN by independent particles, moved to HSE06's gap, without excitons, local fields, phonons or spin–orbit coupling", "program": "dft", "known_error": "In our tests on 54 crystals with direct gaps over 1.2 eV, it missed the refractive index measured below the gap by 3% on average, while Abbe numbers were about a quarter too high, and absorption near the edge was often only half the measured."}, "notes": ["r²SCAN misplaces the f levels of La, so the transitions from or to them are unreliable.", "The onsets share the error of HSE06's gap. In our tests on 35 oxides of early transition metals to which it gave over 4 eV, HSE06's gap was always wider than the measured one, mostly an edge of absorption, by 1.0 eV on average.", "Coordinates of k are in the reciprocal axes of the conventional cell.", "The remaining notes are on the crystal's structure and ground state.", "In our tests on thirteen oxides of pentavalent V, the gap in r²SCAN was from 13% narrower than the measured one to 30% wider, and more often wider."], "values": {"refractive_index_at_long_wavelengths": 2.12, "electronic_permittivity": 4.49, "refractive_index_at_589_nm": 2.19, "refractive_index_at_589_nm_by_polarisation": {"nearly perpendicular to the ab plane": 2.13, "along b": 2.15, "at 3° from a": 2.28}, "birefringence_at_long_wavelengths": 0.131, "birefringence_at_589_nm": 0.147, "abbe_number": 23, "onset_of_direct_absorption_at_1_per_μm_eV": 4.4, "onset_above_band_gap_eV": 0.2, "onset_of_direct_absorption_at_10_per_μm_eV": 4.59, "direct_absorption_at_589_nm_per_μm": 0, "efficiency_of_an_ideal_solar_cell_0.5_μm_thick_by_direct_absorption_percent": 0.0}, "structure": {"cell": {"a": 4.973, "b": 9.49, "c": 7.44, "beta": 100.25}, "sites": [["La", "2e", 0.0787, 0.25, 0.0011], ["V", "2e", 0.7359, 0.25, 0.3488], ["V", "4f", 0.4439, 0.5725, 0.3011], ["O", "2e", 0.0656, 0.25, 0.3534], ["O", "2e", 0.6143, 0.25, 0.125], ["O", "2e", 0.7168, 0.25, 0.723], ["O", "4f", 0.2225, 0.009, 0.1443], ["O", "4f", 0.2821, 0.1097, 0.7816], ["O", "4f", 0.3881, 0.5925, 0.5598]], "relaxed_in": "r²SCAN", "starting_structure": "a calculated one from the Materials Project"}, "ground_state": {"method": "r²SCAN", "program": "dft", "energy_above_hull_meV_per_atom": 14, "magnetic_order": "none"}, "notes_on_the_results": {"notes": ["Every transition is moved up by 1.27 eV, which makes the least direct gap 4.22 eV, as in HSE06. That is also its band gap, to within 0.02 eV.", "The transition across r²SCAN's least direct gap, at the zone-boundary point k = (0.5, 0, 0), is weak: its Kane energy 2|p|²/m is 0.01 eV, as a mean over polarisations. The first transition at that point whose mean Kane energy is 1 eV or more lies 1.55 eV higher.", "Some polarisation reaches 1 per μm at 4.32 eV, and at 4.57 eV all of them do, a spread of 0.25 eV.", "Up to 11 eV, the mean ε₂, smoothed, has peaks of 6.1 at 5.9 eV and 5.8 at 8.4 eV."]}, "run_times": {"this_property": ["HSE06 single point with band energies (26 atoms, 24 k-points, bands at 2 k-points): 2.3 min on 16 vCPUs (Intel Xeon).", "r²SCAN single point with independent-particle optics, 2 runs (26 atoms, 48 k-points): 40 s (1 k-point for the optics, 95 empty bands) and 12 min (130 empty bands) on 4 vCPUs (AMD EPYC).", "Together these used 88 vCPU-minutes."]}}